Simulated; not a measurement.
{"formula": "Ba2BiAlS5", "space_group": "Cmc2_1", "property": "surface energy and band edges", "of": {"face": "(0 0 1)", "terminations": ["half a plane of S, with Al at 1.13 Å, S at 1.68 Å, Ba at 2.29 Å, S at 3.08 Å, Ba at 4.20 Å, S at 4.32 Å, Bi at 6.18 Å, 2 S at 6.52 Å and Al at 7.68 Å beneath it as cut", "half a plane of S, with Bi at 0.31 Å, S at 2.17 Å, Ba at 2.29 Å, S at 3.41 Å, Ba at 4.20 Å, S at 4.81 Å, Al at 5.36 Å, 2 S at 6.52 Å and Bi at 6.86 Å beneath it as cut"]}, "method": {"name": "r²SCAN+rVV10 on a slab", "program": "dft"}, "notes": ["The cut leaves half of one plane on each side, and a face that ends in a whole plane can have very different values.", "The cut breaks 8.2 Ba–S (3.13 to 3.43 Å) and 5.5 Bi–S (2.93 Å) bonds per nm², besides 2.7 Bi–S (3.18 Å) contacts, for the two new faces together.", "The slab's two sides differ, so its energy and stress are their means, and any pair of numbers is in the order of the terminations.", "The slab is bare and stoichiometric. A learned potential (PET-OMat) chose its cut.", "The values leave out spin–orbit coupling.", "The remaining notes are on the crystal's structure and ground state.", "Without spin–orbit coupling, the gap in r²SCAN+rVV10 of a compound of Pb, Bi or Po can be far wider than the real one, as it is in PbTe and Bi₂Te₃.", "With spin–orbit coupling a gap in r²SCAN+rVV10 is usually too narrow, so it needn't be nearer the real one than the gap without."], "caution": "Some of these results are doubtful; see the notes after them.", "structure": {"cell": {"a": 4.065, "b": 17.929, "c": 13.096}, "sites": [["Ba", "4a", 0, 0.1133, 0], ["Ba", "4a", 0, 0.1317, 0.3543], ["Bi", "4a", 0, 0.2027, 0.651], ["Al", "4a", 0, 0.4491, 0.2654], ["S", "4a", 0, 0.0264, 0.6791], ["S", "4a", 0, 0.2903, 0.0091], ["S", "4a", 0, 0.3255, 0.3072], ["S", "4a", 0, 0.346, 0.6748], ["S", "4a", 0, 0.4928, 0.9143]], "relaxed_in": "r²SCAN+rVV10", "starting_structure": "a calculated one from the Alexandria database", "slab": {"atoms": 36, "thickness_A": 26.2, "surface_cell": {"a": 4.07, "b": 9.19, "gamma": 77.2}}}, "values": {"mean_surface_energy_J_per_m2": null, "ionisation_energy_eV": null, "electron_affinity_eV": null}, "ground_state": {"method": "r²SCAN+rVV10", "program": "dft", "energy_above_hull_meV_per_atom": 33, "magnetic_order": "none"}, "notes_on_the_results": {"notes": ["As cut, the slab has an electric field inside, from a polar cut or from charge that passes between its sides, and it wasn't relaxed. Another termination of this face needn't have one. Such a field tilts a slab's levels, and makes its energy depend on its thickness. So its figures are unreliable, and none is given as a value.", "The remaining notes are on the crystal's structure and ground state.", "The crystal lies 33 meV per atom above another structure of this formula, one built by analogy with a form of Ba₂BiGaS₅, in space group Pnma."], "on_the_method": {"known_error": "None applies, since it gives no value."}}, "run_times": {"this_property": ["The learned potential PET-OMat, first guess at the structure, which DFT may not use (18 atoms): 13 s on 4 vCPUs (AMD EPYC).", "The learned potential PET-OMat, screening and relaxations of candidate slabs, 4 runs (at most 128 atoms): from 55 s (1 face) to 5.9 min (13 faces) on 16 vCPUs (AMD EPYC), summing to 9.5 min.", "r²SCAN+rVV10 relaxation in a fixed cell, 8 runs (cell with vacuum): from 54 s (36 atoms, 8 k-points, 8 steps) to 3.2 min (162 atoms, 2 k-points, 7 steps) on 16 vCPUs (Intel Xeon), summing to 16 min.", "r²SCAN+rVV10 single point, 15 runs: from 16 s (72 atoms, 2 k-points, cell with vacuum) to 4.1 min (162 atoms, 4 k-points, cell with vacuum) on 16 vCPUs, summing to 22 min.", "r²SCAN+rVV10 single point, 6 runs: from 19 s (36 atoms, 3 k-points, cell with vacuum) to 36 s (18 atoms, 48 k-points) on 4 vCPUs (Intel Xeon), summing to 3.0 min.", "r²SCAN+rVV10 single point with band energies, 4 runs (cell with vacuum): from 2.4 min (54 atoms, 10 k-points, bands at 21 k-points) to 14 min (162 atoms, 4 k-points, bands at 12 k-points) on 16 vCPUs (Intel Xeon), summing to 26 min.", "r²SCAN+rVV10 single point with band energies, 2 runs (18 atoms, 20 k-points, bands at 1 k-point): 23 to 24 s each on 4 vCPUs (Intel Xeon).", "HSE06 single point with band energies (18 atoms, 20 k-points, bands at 3 k-points): 42 s on 16 vCPUs (Intel Xeon).", "HSE06 single point, 4 runs (cell with vacuum): from 70 s (36 atoms, 3 k-points) to 3.0 min (108 atoms, 1 k-point) on 16 vCPUs (Intel Xeon), summing to 8.6 min.", "Together these used 22 vCPU-hours.", "These runs were for 6 cuts of its faces together."]}}